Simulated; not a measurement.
{"formula": "Rb2KUSe4", "space_group": "P2/m", "property": "band gap", "method": {"name": "HSE06, without phonons or spin–orbit coupling", "program": "dft", "known_error": "We have no test on such magnets, and in our tests on four magnetic dioxides of actinides HSE06 missed the measured gap by 0.3 eV on average."}, "notes": ["Whether the gap is direct is judged in the zone of the magnetic cell, which is twice as large as the crystal's primitive cell and folds its bands.", "Spin–orbit coupling, which is left out, splits a partly filled f shell, and may change this gap markedly.", "The remaining notes are on the crystal's structure and ground state.", "A partly filled 5f shell has several states in r²SCAN, and a calculation can end in one that is up to 0.1 eV per atom above the lowest, with another gap and another ranking of the magnetic orders.", "The ground state's moments on uranium are the spins alone, without the orbital moments that spin–orbit coupling brings. The real moments on uranium, and their order, may be quite different, or they may vanish.", "r²SCAN puts the filled 5f levels of uranium too high and the empty ones too low, so the real gap may be much wider than r²SCAN's.", "r²SCAN+rVV10 can choose the wrong magnetic order, or give one to a crystal that really has none."], "values": {"band_gap_eV": 1.68, "gap_type": "indirect", "least_direct_gap_eV": 1.79, "band_gap_with_spin_orbit_eV": null}, "structure": {"cell": {"a": 7.863, "b": 4.355, "c": 8.136, "beta": 107.76}, "sites": [["Rb", "1a", 0, 0, 0], ["Rb", "1e", 0.5, 0.5, 0], ["K", "1f", 0, 0.5, 0.5], ["U", "1g", 0.5, 0, 0.5], ["Se", "2m", 0.2873, 0, 0.7001], ["Se", "2n", 0.2996, 0.5, 0.3056]], "relaxed_in": "r²SCAN+rVV10", "starting_structure": "a calculated one from the Alexandria database"}, "ground_state": {"method": "r²SCAN+rVV10", "program": "dft", "energy_above_hull_meV_per_atom": 25, "band_gap_eV": 0.86, "band_gap_with_spin_orbit_eV": 0.71, "magnetic_order": "antiferromagnetic"}, "notes_on_the_results": {"notes": ["HSE06 with spin–orbit coupling isn't set up here for magnets. The change that the coupling makes in r²SCAN+rVV10 would leave a gap of 1.53 eV, but what it does to this partly filled shell there needn't hold in HSE06."]}, "run_times": {"this_property": ["HSE06 single point with band energies, 2 runs (16 atoms, 20 k-points, bands at 8 k-points, spin-polarised): 8.4 to 8.7 min each on 32 vCPUs (Intel Xeon).", "PBEsol+U single point, 2 runs (16 atoms, 6 k-points, spin-polarised): 22 to 53 s each on 4 vCPUs (Intel Xeon).", "PBEsol+U search for the lowest filling of the orbitals (16 atoms, 6 k-points, spin-polarised, light settings): 90 s on 4 vCPUs (Intel Xeon).", "Together these used 9.3 vCPU-hours."]}}